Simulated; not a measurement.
{"formula": "Rb4CaCl6", "space_group": "R-3c", "property": "electric field gradients and quadrupole couplings", "method": {"name": "r²SCAN+rVV10", "program": "dft", "known_error": "In our tests on 74 crystals, 83 quadrupole couplings of various elements lay typically 10% from the measured ones, and within 25% four times in five, though small ones can be far off."}, "notes": ["The gradients are for atoms at rest. Vzz is the tensor's principal value of largest size. A coupling is the size of eQVzz/h, for the isotope's tabulated quadrupole moment Q (Stone, IAEA, INDC(NDS)-0833, 2021). A site's number counts its element's sites in the structure's order.", "The remaining notes are on the crystal's structure and ground state.", "The gap of a halide in r²SCAN+rVV10 is typically 25 to 35% too narrow, by our tests."], "values": {"sites": {"Rb1": {"Vzz_1e21_V_per_m2": -5.03, "asymmetry": 0.0, "isotope": "87Rb", "quadrupole_coupling_size_MHz": 16.2, "highest_NQR_line_MHz": 8.12}, "Rb2": {"Vzz_1e21_V_per_m2": -1.98, "asymmetry": 0.11, "isotope": "87Rb", "quadrupole_coupling_size_MHz": 6.4, "highest_NQR_line_MHz": 3.21}, "Ca": {"Vzz_1e21_V_per_m2": -0.038, "asymmetry": 0.0, "isotope": "43Ca", "quadrupole_coupling_size_MHz": 0.038, "highest_NQR_line_MHz": 0.008}, "Cl": {"Vzz_1e21_V_per_m2": 1.71, "asymmetry": 0.69, "Vzz_axis": "towards a neighbouring Ca", "isotope": "35Cl", "quadrupole_coupling_size_MHz": 3.37, "highest_NQR_line_MHz": 1.82}}}, "structure": {"cell": {"a": 12.448, "c": 15.629}, "sites": [["Rb", "6a", 0, 0, 0.25], ["Rb", "18e", 0.3725, 0, 0.25], ["Ca", "6b", 0, 0, 0], ["Cl", "36f", 0.0284, 0.1908, 0.3987]], "relaxed_in": "r²SCAN+rVV10", "starting_structure": "a calculated one from the Alexandria database"}, "ground_state": {"method": "r²SCAN+rVV10", "program": "dft", "energy_above_hull_meV_per_atom": 0, "magnetic_order": "none"}, "notes_on_the_results": {"notes": ["By Löwdin's projections, Cl's p orbital along the axis of Vzz holds 1.88 electrons, and the two across it 1.92 each on average. These counts move charge from anions to cations, so they compare only between sites with like neighbours, and to about 0.03 electron. In our tests an imbalance of under 0.2 electron followed the gradient poorly."]}, "run_times": {"this_property": ["r²SCAN+rVV10 single point with electric field gradients (22 atoms, 54 k-points): 5 s on 16 vCPUs (AMD EPYC).", "r²SCAN+rVV10 single point (22 atoms, 54 k-points): 8 s on 16 vCPUs (AMD EPYC).", "Together these used 3.5 vCPU-minutes."]}}